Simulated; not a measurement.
{"formula": "CuAu14Al", "space_group": "Amm2", "property": "plasma frequency and Fermi velocity", "method": {"name": "r²SCAN", "program": "The DFT code and BoltzTraP2 26.3.1", "known_error": "In our tests on 28 metals, its plasma frequencies missed the measured ones by 13% in the median and were mostly too high, most of all in the magnets Fe and FeSn, at 1.7 and 2.6 times the measured."}, "notes": ["BoltzTraP2 interpolated the bands from 12909 irreducible k-points. The sums over the Fermi surface are at 300 K, without spin–orbit coupling. The plasma frequency is Drude's, unscreened. All electrons are taken to have one mean free path λ, which isn't calculated. Correlations that make electrons heavier are left out."], "values": {"plasma_frequency_eV": 6.75, "rms_fermi_velocity_1e5_m_per_s": 10.3, "resistivity_times_mean_free_path_1e-16_ohm_m2": 11.7, "lowest_plasma_frequency_eV": 6.55, "highest_plasma_frequency_eV": 7.01, "resistivity_times_mean_free_path_along_best_axis_1e-16_ohm_m2": 10.9, "resistivity_times_mean_free_path_along_worst_axis_1e-16_ohm_m2": 12.3}, "structure": {"cell": {"a": 9.407, "b": 5.868, "c": 9.891}, "sites": [["Cu", "2a", 0, 0, 0], ["Au", "2b", 0.5, 0, 0.1504], ["Au", "2b", 0.5, 0, 0.6513], ["Au", "4c", 0.2505, 0, 0.3234], ["Au", "4c", 0.2503, 0, 0.8259], ["Au", "4d", 0, 0.2492, 0.2607], ["Au", "4e", 0.5, 0.2492, 0.4051], ["Au", "8f", 0.2292, 0.2481, 0.5713], ["Al", "2a", 0, 0, 0.4987]], "relaxed_in": "r²SCAN", "starting_structure": "a calculated one from the Alexandria database"}, "ground_state": {"method": "r²SCAN", "program": "dft", "energy_above_hull_meV_per_atom": 28, "magnetic_order": "none"}, "notes_on_the_results": {"notes": ["The plasma frequency is 7.01 eV along b, 6.68 along c and 6.55 along a, with a root mean square of 6.75. On their own k-mesh, these sums have 0.28 states per eV and atom at the Fermi level.", "The resistivity times λ is 10.9 × 10⁻¹⁶ Ω m² along b, 12.0 along c and 12.3 along a, with a harmonic mean of 11.7."]}, "run_times": {"this_property": ["r²SCAN single point with band energies, 47 runs (16 atoms, 180 k-points): from 31 s (bands at 60 k-points) to 4.9 min (bands at 614 k-points) on 16 vCPUs, summing to 2.1 h.", "BoltzTraP2, band interpolation and Boltzmann transport, 5 runs (16 atoms, 7 bands): from 8 s (60 irreducible k-points) to 44 s (2,371 irreducible k-points) on 4 vCPUs (AMD EPYC), summing to 95 s.", "BoltzTraP2, band interpolation and Boltzmann transport, 2 runs (16 atoms, 7 bands): 2.4 min (6,444 irreducible k-points) and 11 min (12,909 irreducible k-points) on 32 vCPUs.", "Together these used 42 vCPU-hours."]}}